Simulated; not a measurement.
{"series": "Capture at the levels of O_N in β-Si₃N₄", "what_changes": "the charge", "about": "These values are gathered from the members' own records, and the series may have further members that aren't given here. A pair of members is compared in the methods that have both. The methods disagree on it if two put it in opposite orders, each by more than any stated margin, and it's otherwise too close to tell if one is within that margin. Signs are counted likewise. A percentage is null where the mean size is within the margin. Agreement between methods doesn't show that they're right.", "quantities": [{"quantity": "the level above the valence band, in eV", "methods_and_checks": ["DFT, in supercells of 120 to 224 sites, with the screened hybrid HSE06, r²SCAN with 1/ε∞ of exact exchange (DD-r²SCAN), the middle-range hybrid HISS and plain r²SCAN. Each has its own band edges and its own curves, along the line between the two charges' minima. A small v is a vacancy. HSE06's levels passed their lab check, missing 55 measured ones, mostly in Si, Ge and GaN, by 0.13 eV on average (10% of the gap), while HISS's and r²SCAN's failed it. HSE06's differences within a host missed by 0.14 eV, nearly their own mean size, its only three in oxides were about 0.4 eV too shallow, and no gate oxide or silicon nitride was checked."], "members": [{"member": "(+1/0)", "note": "It lies on site 1 of N's 2 kinds (3 Si at a mean 1.73 Å in the crystal). 0 is never the stable charge. Its own record has further notes.", "HSE06": 4.15, "DD-r²SCAN": 4.62, "HISS": 4.7, "r²SCAN": 3.44}, {"member": "(0/-1)", "note": "It lies on site 1 of N's 2 kinds (3 Si at a mean 1.73 Å in the crystal). 0 is never the stable charge.", "HSE06": 3.74, "DD-r²SCAN": 4.49, "HISS": 4.44, "r²SCAN": 3.2}], "agreement": {"margin": 0.03, "all methods": {"on_each_member's_sign": {"agree": 2, "disagree": 0}, "on_each_pair's_order": {"disagree": 0}}, "DD-r²SCAN against HSE06": {"on_each_member's_sign": {"agree": 2, "disagree": 0}, "on_each_pair's_order": {"disagree": 0}, "mean_difference": 0.61, "mean_absolute_difference_as_percent_of_the_mean_size": 15.5, "mean_absolute_difference_in_changes_between_members_as_percent_of_their_mean_size": 68.3}, "HISS against HSE06": {"on_each_member's_sign": {"agree": 2, "disagree": 0}, "on_each_pair's_order": {"disagree": 0}, "mean_difference": 0.625, "mean_absolute_difference_as_percent_of_the_mean_size": 15.8, "mean_absolute_difference_in_changes_between_members_as_percent_of_their_mean_size": 36.6}, "r²SCAN against HSE06": {"on_each_member's_sign": {"agree": 2, "disagree": 0}, "on_each_pair's_order": {"disagree": 0}, "mean_difference": -0.625, "mean_absolute_difference_as_percent_of_the_mean_size": 15.8, "mean_absolute_difference_in_changes_between_members_as_percent_of_their_mean_size": 41.5}}}, {"quantity": "the mean of the two charges' relaxation energies, in eV", "methods_and_checks": ["DFT, in supercells of 120 to 224 sites, with the screened hybrid HSE06, r²SCAN with 1/ε∞ of exact exchange (DD-r²SCAN), the middle-range hybrid HISS and plain r²SCAN. Each has its own band edges and its own curves, along the line between the two charges' minima. A small v is a vacancy. These missed their lab check: 20 in HSE06, mostly in GaN, were too large by 0.17 eV on average (53% of their mean), as an offset and not a factor, though changes within a host were good to 28%."], "members": [{"member": "(+1/0)", "note": "It lies on site 1 of N's 2 kinds (3 Si at a mean 1.73 Å in the crystal). 0 is never the stable charge. Its own record has further notes. HSE06's, DD-r²SCAN's, HISS's and r²SCAN's rest on an extended curve.", "DD-r²SCAN": 2.75, "HISS": 2.79}, {"member": "(0/-1)", "note": "It lies on site 1 of N's 2 kinds (3 Si at a mean 1.73 Å in the crystal). 0 is never the stable charge.", "HSE06": 1.27, "DD-r²SCAN": 1.31, "HISS": 1.35, "r²SCAN": 1.22}]}, {"quantity": "the classical barrier to capturing an electron, in eV, where the level is in the gap and the curves give one under 2.5", "methods_and_checks": ["DFT, in supercells of 120 to 224 sites, with the screened hybrid HSE06, r²SCAN with 1/ε∞ of exact exchange (DD-r²SCAN), the middle-range hybrid HISS and plain r²SCAN. Each has its own band edges and its own curves, along the line between the two charges' minima. A small v is a vacancy. These missed their lab check: half of 16 in HSE06 were 0.12 to 2.3 eV where the measured activation energy is under 0.09, so a high one doesn't show that the real capture is slow."], "members": [{"member": "(+1/0)", "note": "It lies on site 1 of N's 2 kinds (3 Si at a mean 1.73 Å in the crystal). 0 is never the stable charge. Its own record has further notes. HSE06's, DD-r²SCAN's, HISS's and r²SCAN's rest on an extended curve.", "DD-r²SCAN": 0.07}, {"member": "(0/-1)", "note": "It lies on site 1 of N's 2 kinds (3 Si at a mean 1.73 Å in the crystal). 0 is never the stable charge.", "r²SCAN": 0.07}]}, {"quantity": "the classical barrier to capturing a hole, in eV, where the level is in the gap and the curves give one under 2.5", "methods_and_checks": ["DFT, in supercells of 120 to 224 sites, with the screened hybrid HSE06, r²SCAN with 1/ε∞ of exact exchange (DD-r²SCAN), the middle-range hybrid HISS and plain r²SCAN. Each has its own band edges and its own curves, along the line between the two charges' minima. A small v is a vacancy. These missed their lab check: half of 16 in HSE06 were 0.12 to 2.3 eV where the measured activation energy is under 0.09, so a high one doesn't show that the real capture is slow."], "members": [{"member": "(+1/0)", "note": "It lies on site 1 of N's 2 kinds (3 Si at a mean 1.73 Å in the crystal). 0 is never the stable charge. Its own record has further notes."}, {"member": "(0/-1)", "note": "It lies on site 1 of N's 2 kinds (3 Si at a mean 1.73 Å in the crystal). 0 is never the stable charge. r²SCAN's rests on an extended curve."}]}]}